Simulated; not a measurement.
{"formula": "LaPtAl", "space_group": "Pbcm", "property": "relaxed structure and formation energy", "method": {"name": "r²SCAN", "program": "dft", "known_error": "On alloys and other crystals with few anions or none in our tests, it missed measured formation enthalpies by 0.05 eV per atom and volumes by 1.5% on average. Its competing phases and elements may have used any of our builds. Put on one zero, their energies agreed within 0.13 meV per atom in nine of ten, but about one magnetic run in fifty ended in another state."}, "notes": ["A learned potential took the relaxation's first steps, and DFT finished it. No distortion of lower symmetry was looked for, except any that an order of spins or orbitals brings, so the crystal may be unstable against one.", "The values with spin–orbit coupling rest on a further run, with no atom moved. All the others leave it out.", "The hull is built from a list of measured and predicted phases of these elements, in the same method. Most of those were relaxed by a learned potential and then loosely by DFT, which in a few left the potential's cell as it was.", "In our tests the cohesive energies of 22 transition metals missed by 0.4 eV per atom on average, and a compound carries its elements' errors in proportion.", "The states at the Fermi level are averaged over about 0.1 eV.", "The formation energy is relative to double hcp La, fcc Pt and fcc Al."], "values": {"formation_energy_eV_per_atom": -1.071, "energy_above_hull_meV_per_atom": 54, "cohesive_energy_eV_per_atom": 5.47, "band_gap_eV": 0.0, "states_at_fermi_level_per_eV_per_atom": 0.62, "unenhanced_sommerfeld_coefficient_mJ_per_K2_per_mol_of_atoms": 1.45, "density_g_per_cm3": 9.01, "volume_Å3_per_atom": 22.17, "magnetic_order": "none", "formation_energy_with_spin_orbit_eV_per_atom": -1.062, "band_gap_with_spin_orbit_eV": 0.0, "states_at_fermi_level_with_spin_orbit_per_eV_per_atom": 0.6, "dimensions_of_bonding": 3, "is_polar": false, "nearest_neighbours_Å": {"Pt–Al": 2.63, "La–Pt": 3.14}, "neighbours": {"La": "5 Pt (3 at 3.14, 1 at 3.19 and 1 at 3.21 Å), 6 Al (2 at 3.30, 2 at 3.43 and 2 at 3.81 Å) and 4 La (2 at 3.61 and 2 at 3.74 Å)", "Pt": "4 Al (2 at 2.63 and 2 at 2.64 Å) and 5 La (3 at 3.14, 1 at 3.19 and 1 at 3.21 Å)", "Al": "4 Pt (2 at 2.63 and 2 at 2.64 Å), 2 Al at 2.82 Å and 6 La (2 at 3.30, 2 at 3.43 and 2 at 3.81 Å)"}, "shortest_distances_of_other_pairs_Å": {"Pt–Pt": 3.38}, "lowest_mixture_of_other_formulas": [{"formula": "LaPtAl2", "space_group": "Cmcm", "share_of_atoms": 0.4, "formation_energy_eV_per_atom": -1.019, "structure_is_by_analogy": true}, {"formula": "La3Pt4Al4", "space_group": "Immm", "share_of_atoms": 0.367, "formation_energy_eV_per_atom": -1.185, "structure_is_from": "Alexandria"}, {"formula": "La4Pt3", "space_group": "R-3c", "share_of_atoms": 0.233, "formation_energy_eV_per_atom": -1.126, "structure_is_from": "Alexandria"}], "energy_above_that_mixture_meV_per_atom": 33}, "structure": {"cell": {"a": 6.045, "b": 7.791, "c": 5.648}, "sites": [["La", "4d", 0.1414, 0.0931, 0.25], ["Pt", "4d", 0.3523, 0.4685, 0.25], ["Al", "4c", 0.5922, 0.25, 0]], "relaxed_in": "r²SCAN", "before_relaxation": {"source": "a calculated one from the Alexandria database", "space_group": "Pbcm", "cell": {"a": 5.915, "b": 7.846, "c": 5.723}, "sites": [["La", "4d", 0.1413, 0.0977, 0.25], ["Pt", "4d", 0.355, 0.4645, 0.25], ["Al", "4c", 0.6085, 0.25, 0]]}}, "notes_on_the_results": {"notes": ["The crystal lies 54 meV per atom above another structure of this formula, one from the Materials Project in space group Pnma. That structure has a formation energy of −1.125 eV per atom and 21.8 Å³ per atom, and is listed with 12 atoms in its primitive cell. On its own mesh of k-points, that structure's gap is zero in r²SCAN. The Materials Project or the COD lists a sample in that space group.", "No lower state came from starting with parallel or opposed spins."]}, "run_times": {"relaxation_and_ground_state": ["The learned potential PET-MAD, first guess at the structure, which DFT may not use (12 atoms): 11 s on 4 vCPUs (AMD EPYC).", "r²SCAN single point, 8 runs (12 atoms): from 7 s (160 k-points, light settings) to 50 s (144 k-points, spin-polarised, light settings) on 4 vCPUs, summing to 3.8 min.", "r²SCAN single point, 4 runs: from 11 s (12 atoms, 144 k-points, spin-polarised, light settings) to 30 s (24 atoms, 80 k-points, spin-polarised, light settings) on 16 vCPUs (Intel Xeon), summing to 78 s.", "r²SCAN relaxation (12 atoms, 144 k-points, 6 steps): 14 s on 16 vCPUs (Intel Xeon).", "r²SCAN single point with band energies (12 atoms, 180 k-points, bands at 170 k-points): 18 s on 16 vCPUs (Intel Xeon).", "r²SCAN single point with density of states (12 atoms, 90 k-points, 720-point k-mesh for the density of states): 15 s on 16 vCPUs (Intel Xeon).", "r²SCAN+SOC single point with density of states (12 atoms, 90 k-points, 720-point k-mesh for the density of states): 50 s on 16 vCPUs (Intel Xeon).", "Together these used 63 vCPU-minutes."]}}